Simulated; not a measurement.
{"formula": "SrPd2Cu3", "space_group": "P6/mmm", "property": "surface energy and work function", "of": {"face": "(0 0 0 1)", "terminations": ["3 Cu, with SrPd2 at 2.10 Å beneath it as cut", "SrPd2, with 3 Cu at 2.10 Å beneath it as cut"]}, "method": {"name": "r²SCAN on a slab", "program": "dft", "known_error": "In our r²SCAN tests, work functions were 0.2 eV too low on average and up to 0.7 (37 faces of 16 crystals), and five elements' mean surface energies within 21% of measurement; compounds' are untested."}, "notes": ["The surface stress is rough: in our test on one face of a metal, it went from 0.8 to 1.9 N/m with the mesh and the thickness.", "The cut breaks 25.1 Pd–Cu (2.59 Å) and 25.1 Sr–Cu (3.36 Å) bonds per nm², for the two new faces together.", "The slab's two sides differ, so its energy and stress are their means, and any pair of numbers is in the order of the terminations.", "The slab is bare and stoichiometric. A learned potential (PET-OMat) chose its cut and starting positions, from which r²SCAN relaxed it, with its middle held. A reconstruction may have been missed, and no other thickness was tried."], "structure": {"cell": {"a": 5.256, "c": 4.203}, "sites": [["Sr", "1a", 0, 0, 0], ["Pd", "2c", "1/3", "2/3", 0], ["Cu", "3g", 0.5, 0, 0.5]], "relaxed_in": "r²SCAN", "starting_structure": "a calculated one from the Open Quantum Materials Database", "slab": {"atoms": 24, "thickness_A": 16.8, "surface_cell": {"a": 5.26, "b": 5.26, "gamma": 120.0}}}, "values": {"mean_surface_energy_J_per_m2": 1.33, "work_function_eV": [4.45, 3.28], "mean_tensile_surface_stress_averaged_over_directions_N_per_m": 1.4, "outer_atoms_move_out_from_slab_middle_A": [{"Cu": -0.04}, {"Sr": 0.27, "Pd": -0.06}]}, "ground_state": {"method": "r²SCAN", "program": "dft", "energy_above_hull_meV_per_atom": 28, "magnetic_order": "none"}, "run_times": {"this_property": ["The learned potential PET-OMat, first guess at the structure, which DFT may not use (6 atoms): 9 s on 4 vCPUs (AMD EPYC).", "The learned potential PET-OMat, screening and relaxations of candidate slabs, 4 runs (at most 112 atoms): from 45 s (1 face) to 2.4 min (12 faces) on 16 vCPUs, summing to 4.8 min.", "r²SCAN relaxation in a fixed cell, 6 runs (cell with vacuum): from 13 s (24 atoms, 49 k-points, 4 steps) to 2.6 min (60 atoms, 24 k-points, 4 steps) on 16 vCPUs, summing to 7.3 min.", "r²SCAN single point, 8 runs: from 20 s (18 atoms, 143 k-points, cell with vacuum) to 3.0 min (60 atoms, 54 k-points, cell with vacuum) on 16 vCPUs (AMD EPYC), summing to 9.4 min.", "r²SCAN single point, 3 runs (6 atoms): from 16 s (1,936 k-points) to 57 s (2,541 k-points) on 4 vCPUs (AMD EPYC), summing to 2.0 min.", "Together these used 5.9 vCPU-hours.", "These runs were for 6 cuts of its faces together."]}}